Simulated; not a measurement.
{"formula": "Ba8SrSb6", "space_group": "R-3", "property": "Mössbauer parameters", "of": {"nucleus": "121Sb"}, "method": {"name": "r²SCAN+rVV10", "program": "dft", "known_error": "In our tests its isomer shifts missed 16 measured ones by 0.5 mm/s on average, and its quadrupole couplings missed 83 measured ones of various elements, three of them Sb's, by 10% in the median."}, "notes": ["The parameters are for atoms at rest. Velocities are for the γ ray of 37.13 keV. The coupling is eQVzz, for the ground level's tabulated quadrupole moment Q of −543 mb (Stone, IAEA, INDC(NDS)-0833, 2021).", "The isomer shift is against InSb, from the density at the nucleus by a straight line that is fitted to the measured shifts of 16 sites. In our tests that line put InSb itself at +0.47 mm/s, and not at zero. How well it ranks similar crystals hasn't been tested.", "Spin–orbit coupling is left out, which can move the gradients at and beside Sb. In our tests it moved some heavy elements' by next to nothing, and Bi's in Bi₂Se₃ by over half."], "caution": "The crystal's structure or ground state is in some doubt; see the notes after the results.", "structure": {"cell": {"a": 10.132, "c": 21.972}, "sites": [["Ba", "6c", 0, 0, 0.3337], ["Ba", "18f", 0.0012, 0.3323, 0.2324], ["Sr", "3a", 0, 0, 0], ["Sb", "18f", 0.0009, 0.3292, 0.0699]], "relaxed_in": "r²SCAN+rVV10", "starting_structure": "a calculated one from the Alexandria database"}, "values": {"sites": {"Sb": {"isomer_shift_mm_per_s": 1.1, "quadrupole_coupling_mm_per_s": -1.23, "Vzz_1e21_V_per_m2": 2.8, "asymmetry": 0.23, "Vzz_axis": "along its bonds to Ba and Sr"}}}, "ground_state": {"method": "r²SCAN+rVV10", "program": "dft", "energy_above_hull_meV_per_atom": 35, "magnetic_order": "none"}, "notes_on_the_results": {"notes": ["By Löwdin's projections, Sb's valence shell holds 1.53 s and 4.01 p electrons, of which the p orbital along the axis of Vzz holds 1.34 electrons, and the two across it 1.34 each on average. These counts move charge from anions to cations, so they compare only between sites with like neighbours, and to about 0.03 electron. In our tests an imbalance of under 0.2 electron followed the gradient poorly. In a few test crystals an s electron was worth about −19 mm/s of shift, and a p electron +1.", "The remaining notes are on the crystal's structure and ground state.", "In r²SCAN+rVV10, a gap as narrow as this crystal's is often half the real one, or less."]}, "run_times": {"this_property": ["r²SCAN+rVV10 single point with electric field gradients (15 atoms, 4×4×4 k-mesh): 12 s on 16 vCPUs (AMD EPYC).", "r²SCAN+rVV10 single point (15 atoms, 4×4×4 k-mesh): 18 s on 16 vCPUs (AMD EPYC).", "Together these used 8.0 vCPU-minutes."]}}